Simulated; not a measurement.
{"formula": "Ba2CoF6", "space_group": "P-1", "property": "lattice thermal conductivity", "of": {"temperature_K": 300}, "method": {"name": "the phonons' Boltzmann equation with three-phonon, four-phonon and isotope scattering but none by spins, and wave-like tunnelling between branches, on forces from r²SCAN+U", "program": "The DFT code, phono3py 4.13 and FourPhonon 1.3, with our own scripts for the force constants", "known_error": "In our test of r²SCAN near 300 K on 7 crystals with such strongly damped phonons, it was typically a factor of 1.4 from the measured value, and mostly too low. None of those was a metal or a magnet, or held hydrogen."}, "notes": ["The crystal is taken as perfectly ordered, and any mixing of its elements on one kind of site, as in a solid solution, would usually lower the conductivity, and greatly if their masses differ widely.", "The conductivity is a mean over directions, for the perfect lattice as it is at 0 K, whether or not that survives to this temperature.", "The force constants were fitted to the forces in 142 randomly displaced supercells, with Born charges found by perturbation theory with PBEsol+U, on the crystal as relaxed in that, with a U of 3.32 eV on Co.", "The forces are those of the ferrimagnetic state that was calculated, at 0 K. Heat that the spins carry is left out, and so is their scattering of phonons. That scattering would lower the lattice's part, above all where the spins are disordered. In our test at 300 K, MnF₂, MnO and MnTe, and NiO and Fe₂O₃ with a U, came out at 0.7 to 1.4 times their measured conductivities, but Cr₂O₃ at 3.4 times.", "The strongest bonds set the cubic forces' share, which says little of a loosely held atom.", "The carriers' medians are weighted by the heat that each mode carries, and that of the free path needn't be the product of the other two. These medians follow whichever modes still carry the heat, so more scattering can raise them.", "Branches are counted from the lowest at each wavevector.", "The phonons' mesh has 405 wavevectors, and a listed mode's share of the heat is that of all its equivalent wavevectors together. The modes nearest Γ also stand for the longer waves that the mesh misses, so their shares, and those of the lowest frequencies, depend on the mesh. The four-phonon rates are sampled at random, so the lifetime and share of a mode that is scattered mostly that way can be far off.", "Tunnelling between branches is in the conductivity, and is left out of the shares of the heat and of the medians.", "An element's sites are numbered in the order in which the structure lists them.", "The heat capacity and the diffusivity too are the vibrations' alone.", "Wavevectors q are in the reciprocal axes of the conventional cell.", "The remaining notes are on the crystal's structure and ground state.", "The crystal's structure is within 0.1 Å of space group Cmce.", "In our tests on five chlorides and bromides, the gap in r²SCAN with a U was up to 1.5 eV too narrow. We have tested no fluoride, whose gap may be several eV too narrow.", "r²SCAN+U can choose the wrong magnetic order, or give one to a crystal that really has none.", "With a U, an order of the d orbitals can distort a crystal far more than it really does."], "caution": "Some of these results are doubtful; see the notes after them.", "structure": {"cell": {"a": 5.771, "b": 5.772, "c": 8.658, "alpha": 109.36, "beta": 90.04, "gamma": 90.17}, "sites": [["Ba", "2i", 0.0014, 0.3468, 0.6961], ["Ba", "2i", 0.4995, 0.1516, 0.3018], ["Co", "1a", 0, 0, 0], ["Co", "1e", 0.5, 0.5, 0], ["F", "2i", 0.0017, 0.1195, 0.2403], ["F", "2i", 0.1982, 0.6982, 0], ["F", "2i", 0.2499, 0.5017, 0.4997], ["F", "2i", 0.2505, 0.0013, 0.5001], ["F", "2i", 0.3055, 0.1931, 0.9974], ["F", "2i", 0.4994, 0.3816, 0.7599]], "relaxed_in": "r²SCAN+U (U = 2.3 eV on Co)", "starting_structure": "a guess, made by putting other elements into another crystal's structure, and relaxing or resizing it with learned potentials"}, "values": {"conductivity_W_per_m_K": 1.4, "conductivity_by_axis_W_per_m_K": {"a": 1.7, "b": 1.6, "c": 1.1}, "principal_conductivities_W_per_m_K": [0.97, 1.6, 1.7], "isotopically_pure_conductivity_W_per_m_K": 1.4, "conductivity_in_100_nm_grains_W_per_m_K": 1.3, "conductivity_by_axis_within_one_100_nm_grain_W_per_m_K": {"a": 1.5, "b": 1.5, "c": 0.93}, "frequency_below_which_heat_is_carried_in_100_nm_grains_cm-1": {"50%": 53, "90%": 273}, "percent_of_heat_by_the_lowest_three_branches_in_100_nm_grains": 56, "lattice_thermal_diffusivity_mm2_per_s": 0.57, "isochoric_heat_capacity_MJ_per_m3_K": 2.48, "heat_carriers": {"median_free_path_nm": 7.2, "median_speed_km_per_s": 2.1, "median_lifetime_ps": 3.6, "percent_of_heat_capacity_that_carries_half_the_heat": 0.86}, "frequency_below_which_heat_is_carried_cm-1": {"50%": 44, "90%": 260}, "percent_of_heat_by_frequency_cm-1": {"0 to 50": 56, "50 to 100": 16, "100 to 150": 7, "150 to 200": 2, "200 to 250": 7, "250 to 300": 5, "300 to 350": 3, "over 350": 4}, "percent_of_heat_by_branch": {"1": 19, "2": 27, "3": 17, "4": 2, "5": 1, "6": 1, "7 to 54": 33}, "modes_that_carry_the_most_heat": [{"branch": 2, "at": "q = (1/9, 0, 0)", "equivalent_wavevectors": 2, "frequency_cm-1": 18, "speed_km_per_s": 2.7, "lifetime_ps": 42, "percent_of_heat": 3.9}, {"branch": 3, "at": "q = (0, 0, 1/5)", "equivalent_wavevectors": 2, "frequency_cm-1": 34, "speed_km_per_s": 4.1, "lifetime_ps": 12, "percent_of_heat": 3.2}, {"branch": 2, "at": "q = (0, 1/9, 0)", "equivalent_wavevectors": 2, "frequency_cm-1": 19, "speed_km_per_s": 2.7, "lifetime_ps": 33, "percent_of_heat": 3.1}, {"branch": 1, "at": "q = (1/9, 0, 0)", "equivalent_wavevectors": 2, "frequency_cm-1": 16, "speed_km_per_s": 2.4, "lifetime_ps": 29, "percent_of_heat": 2.2}, {"branch": 3, "at": "q = (1/9, 0, 0)", "equivalent_wavevectors": 2, "frequency_cm-1": 28, "speed_km_per_s": 4.2, "lifetime_ps": 7.9, "percent_of_heat": 1.8}, {"branch": 3, "at": "q = (0, 1/9, −1/5)", "equivalent_wavevectors": 2, "frequency_cm-1": 38, "speed_km_per_s": 4.0, "lifetime_ps": 6.8, "percent_of_heat": 1.7}, {"branch": 2, "at": "q = (0, 1/9, −1/5)", "equivalent_wavevectors": 2, "frequency_cm-1": 23, "speed_km_per_s": 2.5, "lifetime_ps": 16, "percent_of_heat": 1.6}, {"branch": 3, "at": "q = (1/9, −1/9, 0)", "equivalent_wavevectors": 2, "frequency_cm-1": 43, "speed_km_per_s": 4.3, "lifetime_ps": 6.5, "percent_of_heat": 1.4}], "heat_capacity_weighted_anharmonic_linewidth_percent_of_frequency": 7.5, "cubic_forces_at_classical_thermal_displacements_percent_of_harmonic": 23, "four_phonon_percent_of_heat_carrying_phonons_scattering": 18, "tunnelling_percent_of_conductivity": 31}, "ground_state": {"method": "r²SCAN+U", "program": "dft", "energy_above_hull_meV_per_atom": 2, "magnetic_order": "ferrimagnetic"}, "notes_on_the_results": {"notes": ["Those differ slightly, which adds to the error of any difference between the runs, and can by itself fail a check.", "The direction of the lowest principal value lies 3° from the normal to a and b.", "The conductivity would be 17% higher without four-phonon scattering, and unchanged in the relaxation-time approximation.", "Our own correction for the longest sound waves, which phono3py's mesh samples poorly, gives 10% of the conductivity.", "The grains' walls are taken to scatter every phonon. The conductivity in grains includes 0.44 W/(m K) of tunnelling, which was calculated again with the walls' scattering added to the modes' widths. The values by axis within one grain include tunnelling.", "Tunnelling isn't calculated again for the mean values without four-phonon scattering and with one isotope of each element, but is held at 0.44 W/(m K).", "By the fitted force constants, the lowest optical mode at Γ is 55 cm⁻¹, with 88% of its kinetic energy on F (24% on F6 and 24% on F2) and 12% on Ba; and the lowest mode of the waves that double the cell, at q = (0, 0, 1/2), is 38 cm⁻¹, moving the atoms mostly along a, with 82% of its kinetic energy on Ba (41% on Ba2 and 41% on Ba1) and 18% on F. Under 40 cm⁻¹ the fit can be off by tens of cm⁻¹, and can hide a weak instability. A mode can be low because its atoms are heavy, so these shares needn't show which atom is held most loosely.", "At 300 K its phonons are strongly damped. Heat then also shifts their frequencies, which is left out, and can change the value by a third or more.", "A separate calculation of its harmonic spectrum, by frozen waves, found no imaginary mode at its own wavevectors.", "The remaining notes are on the crystal's structure and ground state.", "The crystal's relaxation began in space group Cmce with 18 atoms in the primitive cell, and didn't keep that symmetry.", "Its opposed Co moments are equal, as in an antiferromagnet, and it counts as ferrimagnetic only because no symmetry relates their sites."]}, "run_times": {"this_property": ["Drawing of randomly displaced supercells: 2 s on 4 vCPUs (AMD EPYC).", "r²SCAN+U single point, 142 runs (spin-polarised): from 11 s (54 atoms, 4 k-points) to 11 min (90 atoms, 6 k-points) on 16 vCPUs, summing to 3.9 h.", "r²SCAN+U single point (90 atoms, 4 k-points, spin-polarised): 3.9 min on 32 vCPUs (Intel Xeon).", "r²SCAN+U single point, 3 runs (spin-polarised): from 6.9 min (54 atoms, 6 k-points) to 20 min (90 atoms, 2 k-points) on 16 vCPUs, summing to 37 min.", "PBEsol+U single point, 4 runs (18 atoms, spin-polarised): from 11 s (24 k-points, light settings) to 49 s (36 k-points) on 4 vCPUs (Intel Xeon), summing to 1.9 min.", "PBEsol+U search for the lowest filling of the orbitals, 2 runs (18 atoms, 12 k-points, spin-polarised, light settings): 26 s to 4.0 min each on 4 vCPUs (Intel Xeon).", "PBEsol+U relaxation, 2 runs (18 atoms, spin-polarised): 25 s (36 k-points, 7 steps) and 28 s (160 k-points, 2 steps) on 16 vCPUs (Intel Xeon).", "PBEsol+U single point with band energies, 2 runs (18 atoms, 160 k-points, spin-polarised): 15 s (bands at 78 k-points) and 56 s (bands at 155 k-points) on 16 vCPUs.", "PBEsol+U DFPT permittivity and Born charges with their ground state (18 atoms, 36 k-points, further k-points of its own for the field's response, spin-polarised): 3.3 min on 16 vCPUs (Intel Xeon).", "phono3py and FourPhonon, phonon Boltzmann transport with three-phonon scattering and randomly sampled four-phonon processes, after a fit of force constants to given forces (18 atoms, 405 three-phonon q-points): 13 min on 16 vCPUs (AMD EPYC).", "Together these used 80 vCPU-hours."]}}